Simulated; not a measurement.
{"formula": "BiCl3", "space_group": "Pnma", "property": "Bader charges", "method": {"name": "r²SCAN+rVV10, with Bader's analysis of the density", "program": "our DFT code", "known_error": "In our tests on over 100 crystals, our DFT code's and VASP's mean charges of an element differed by 0.01 e in the median, and by about 0.3 e at most, in perchlorates, where our DFT code's match a calculation with all the electrons."}, "notes": ["A Bader charge is not an oxidation state: in a salt it's usually smaller, and in an alloy it also counts how the atoms share the space.", "Our own script averages the atoms' charges, and gives any maximum of the density on a bond between two like atoms of a non-metal or metalloid to those atoms.", "The values leave out spin–orbit coupling.", "The remaining notes are on the crystal's structure and ground state.", "A measured crystal that otherwise matches it is reported with a distortion to a lower symmetry, which the calculated one lacks.", "A real form can lie above another if it is made at high pressure or temperature. DFT can also misrank two forms, as r²SCAN puts rutile above anatase, and hcp Co above bcc.", "Without spin–orbit coupling, the gap in r²SCAN+rVV10 of a compound of Pb, Bi or Po can be far wider than the real one, as it is in PbTe and Bi₂Te₃.", "With spin–orbit coupling a gap in r²SCAN+rVV10 is usually too narrow, so it needn't be nearer the real one than the gap without."], "caution": "The crystal's structure or ground state is in some doubt; see the notes after the results.", "structure": {"cell": {"a": 7.525, "b": 8.826, "c": 6.256}, "sites": [["Bi", "4c", 0.07, 0.25, 0.0145], ["Cl", "4c", 0.4545, 0.25, 0.8638], ["Cl", "8d", 0.1757, 0.5619, 0.8569]], "relaxed_in": "r²SCAN+rVV10", "starting_structure": "a measured one from the Crystallography Open Database"}, "values": {"mean_charges_e": {"Bi": 1.76, "Cl": -0.59}, "mean_basin_volumes_Å3": {"Bi": 20.5, "Cl": 27.8}}, "ground_state": {"method": "r²SCAN+rVV10", "program": "our DFT code", "energy_above_hull_meV_per_atom": 10, "magnetic_order": "none"}, "notes_on_the_results": {"notes": ["The remaining notes are on the crystal's structure and ground state.", "Its volume ends 6% smaller than in the measured structure from which it began, which is beyond the usual error.", "The crystal's relaxation began in space group Pna2_1 with 16 atoms in the primitive cell, and ended within 0.03 Å of the higher symmetry of space group Pnma.", "The crystal lies 10 meV per atom above another structure of this formula, one from our own calculations in space group Cmc2_1."]}, "run_times": {"this_property": ["Our DFT code, r²SCAN+rVV10 single point with Bader charges (16 atoms, 96 k-points): 13 s on 16 vCPUs (AMD EPYC)."]}}